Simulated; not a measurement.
{"formula": "InTiVF6", "space_group": "C2/c", "property": "surface energy and band edges", "of": {"face": "(1 1 0)", "termination": "V (out of TiV), with half a plane of F at 0.21 Å, half a plane of F at 1.45 Å, Ti (out of TiV) at 1.58 Å and In2F4 at 3.18 Å beneath it as cut"}, "method": {"name": "r²SCAN+U (U = 1.4 eV on Ti and 1 eV on V) on a slab", "program": "dft"}, "notes": ["The cut isn't flat, but goes round some atoms.", "The cut breaks 6.2 In–F (2.73 to 2.77 Å) and 6.2 V–F (2.08 to 2.09 Å) bonds per nm², for the two new faces together.", "In the slab, the orbitals that have a U started from the crystal's own filling. The free atoms were slightly shaken. The outer ions' other fillings weren't searched, and one may lie lower.", "The slab is bare and stoichiometric. A learned potential (PET-OMat) chose its cut and starting positions, from which r²SCAN+U relaxed it.", "The remaining notes are on the crystal's structure and ground state.", "The crystal's structure is within 0.1 Å of space group P-31c.", "In our tests on five chlorides and bromides, the gap in r²SCAN with a U was up to 1.5 eV too narrow. We have tested no fluoride, whose gap may be several eV too narrow.", "r²SCAN+U can choose the wrong magnetic order, or give one to a crystal that really has none.", "With a U, an order of the d orbitals can distort a crystal far more than it really does."], "caution": "Some of these results are doubtful; see the notes after them.", "structure": {"cell": {"a": 5.479, "b": 9.568, "c": 11.656, "beta": 90.37}, "sites": [["In", "4a", 0, 0, 0], ["Ti", "4e", 0, 0.3359, 0.25], ["V", "4e", 0, 0.6692, 0.25], ["F", "8f", 0.1275, 0.4949, 0.1596], ["F", "8f", 0.1704, 0.191, 0.1597], ["F", "8f", 0.1913, 0.1818, 0.6567]], "relaxed_in": "r²SCAN+U (U = 1.4 eV on Ti and 1 eV on V)", "starting_structure": "a calculated one from the Alexandria database", "slab": {"atoms": 108, "thickness_A": 14.3, "surface_cell": {"a": 11.03, "b": 11.66, "gamma": 90.2}}}, "values": {"surface_energy_J_per_m2": null, "ionisation_energy_eV": null, "electron_affinity_eV": null}, "ground_state": {"method": "r²SCAN+U", "program": "dft", "energy_above_hull_meV_per_atom": 75, "magnetic_order": "antiferromagnetic"}, "notes_on_the_results": {"notes": ["The slab, or the cell that it's set against, may not have kept the crystal's state of spins and orbitals. More than 3.5 Å below the face, neighbouring atoms move 0.5 Å against each other as the slab relaxes, so it may no longer be a piece of this crystal. So its figures are unreliable, and none is given as a value.", "The remaining notes are on the crystal's structure and ground state.", "The crystal's relaxation began in space group P-31c with 18 atoms in the primitive cell, and didn't keep that symmetry."], "on_the_method": {"known_error": "None applies, since it gives no value."}}, "run_times": {"this_property": ["The learned potential PET-OMat, first guess at the structure, which DFT may not use (36 atoms): 16 s on 4 vCPUs (AMD EPYC).", "The learned potential PET-OMat, screening and relaxations of candidate slabs, 5 runs: from 13 s (at most 96 atoms) to 14 min (at most 200 atoms, 11 faces) on 16 vCPUs (AMD EPYC), summing to 22 min.", "r²SCAN+U relaxation in a fixed cell, 9 runs (spin-polarised): from 2.1 min (36 atoms, 24 k-points, 11 steps) to 55 min (108 atoms, 4 k-points, cell with vacuum, 34 steps) on 16 vCPUs, summing to 2.0 h.", "r²SCAN+U single point, 10 runs (spin-polarised): from 14 s (36 atoms, 24 k-points) to 4.3 min (108 atoms, 4 k-points, cell with vacuum) on 16 vCPUs, summing to 13 min.", "r²SCAN+U single point with band energies, 2 runs (spin-polarised): 10 s (36 atoms, 18 k-points, bands at 1 k-point) and 2.9 min (72 atoms, 12 k-points, bands at 22 k-points, cell with vacuum) on 16 vCPUs (AMD EPYC).", "HSE06 single point with band energies (36 atoms, 18 k-points, bands at 1 k-point, spin-polarised): 98 s on 32 vCPUs (Intel Xeon).", "HSE06 single point (36 atoms, 6 k-points, spin-polarised, cell with vacuum): 76 min on 16 vCPUs (Intel Xeon).", "Together these used 63 vCPU-hours.", "These runs were for 5 cuts of its faces together."]}}